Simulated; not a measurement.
{"material": "amorphous Y₀.₆Be₀.₄O₁.₁₁N₀.₁₂ on 4H-SiC", "family": "amorphous insulators on GaN and silicon carbide", "design": {"channel": "4H-SiC", "host": "Y", "guest": "Be", "share": 0.4, "nitrogen": 0.1}, "what": "one periodic stack of amorphous Y₀.₆Be₀.₄O₁.₁₁N₀.₁₂ and 4H-SiC(0001), with two interfaces", "formula": "Be19Y29C120H24N7O64Si120", "method": "Quenched from the melt with the learned potential PET-MAD, and partly relaxed in r²SCAN with the channel's inner planes held. The barriers use this stack's line-up, HSE06 edges for the channel, and dielectric-dependent PBE0 edges for the vibrating glass. The channel is two mirrored halves, whose backs are capped with hydrogen and face each other across a gap.", "check_against_measurements": {"summary": "Barriers for holes were compared with 18 photoemission values from three groups, mostly of simple oxides on GaN. A change of insulator within one group's values was 0.63 eV off, against 1.03 eV for predicting no change, but among the metal oxides alone it was hardly better than predicting no change. Barriers for electrons failed the same check (1.6 eV off, no better than no change), and oxynitrides, the interface's own dipole and the other properties are unchecked.", "properties": {"barrier for holes": {"bar": "missed, with an error in a change of 0.63 eV, where 0.5 was allowed and predicting no change gives 1.03", "least_change_taken_as_resolved": "0.65 eV"}}, "failed": {"barrier for electrons": "an error in a change of 1.63 eV, against a bar of 0.50 and 1.60 for predicting no change"}}, "known_limit": "Against 12 measured cases on GaN and SiC, ten of this method's conduction edges were within about 0.8 eV, as often high as low. MgO's was about 3 eV too low, and that of an oxide of Al and Ti 1.5 eV too high. So a change in the barrier for electrons between insulators was no better than predicting none.", "caveats": ["By our own rule, a cell is partly crystallised if its cations' strongest Bragg peak is over half a perfect crystal's. Glassy ones have 0.15 to 0.4 of it, and some lie between.", "The hybrid's gaps of these glasses can miss those of real films by about 2 eV either way. Silica's is 9.9 eV against a measured 8.9 (Afanas'ev and Stesmans, 2000), and MgO's barriers on GaN are 2.3 eV for holes and 0.1 for electrons, against a measured 1.2 and 2.8 (Supardan and colleagues, 2019)."], "quench_ps": 13.8, "partly_crystallised": false, "strongest_bragg_peak_of_the_cations": 0.223, "barriers_ev": {"electrons": 0.826, "holes": 1.159}, "r2scan_gap_at_one_k_point_ev": 2.587, "largest_force_left_ev_angstrom": 0.132, "structure_from_learned_potential": {"lattice_angstrom": [[9.228, 5.328, 0.0], [-9.228, 5.328, 0.0], [0.0, 0.0, 44.927]], "sites_fractional": [["Si", 0.9982, 0.5019, 0.6088], ["Si", 0.1636, 0.8347, 0.6095], ["Si", 0.0049, 0.0081, 0.6114], ["Si", 0.1728, 0.3331, 0.6102], ["Si", 0.3348, 0.6632, 0.6109], ["Si", 0.3332, 0.1672, 0.6098], ["Si", 0.5085, 0.5053, 0.6081], ["Si", 0.6723, 0.8359, 0.6109], ["Si", 0.5015, 0.0019, 0.6097], ["Si", 0.6689, 0.3383, 0.61], ["Si", 0.8383, 0.6725, 0.6077], ["Si", 0.8379, 0.1738, 0.6113], ["C", 0.1692, 0.6685, 0.5968], ["C", 0.3335, 0.9997, 0.5961], ["C", 0.1685, 0.1684, 0.5952], ["C", 0.3378, 0.5009, 0.5963], ["C", 0.5023, 0.833, 0.5974], ["C", 0.5012, 0.3345, 0.5958], ["C", 0.6717, 0.6719, 0.5948], ["C", 0.8359, 0.0044, 0.5973], ["C", 0.6692, 0.17, 0.5966], ["C", 0.8348, 0.504, 0.5948], ["C", 0.0023, 0.8399, 0.5955], ["C", 0.0057, 0.3375, 0.5965], ["Si", 0.1673, 0.667, 0.5541], ["Si", 0.3331, 0.9999, 0.554], ["Si", 0.1666, 0.1667, 0.5538], ["Si", 0.3337, 0.4999, 0.5539], ["Si", 0.5005, 0.8331, 0.5544], ["Si", 0.4999, 0.3332, 0.5538], ["Si", 0.6676, 0.6678, 0.5533], ["Si", 0.8338, 0.0008, 0.5546], ["Si", 0.6672, 0.1672, 0.5543], ["Si", 0.8333, 0.5004, 0.5534], ["Si", 0.0006, 0.8351, 0.5536], ["Si", 0.0008, 0.3336, 0.5542], ["C", 0.1667, 0.5, 0.54], ["C", 0.3333, 0.8333, 0.54], ["C", 0.1667, 1.0, 0.54], ["C", 0.3333, 0.3333, 0.54], ["C", 0.5, 0.6667, 0.54], ["C", 0.5, 0.1667, 0.54], ["C", 0.6667, 0.5, 0.54], ["C", 0.8333, 0.8333, 0.54], ["C", 0.6667, 1.0, 0.54], ["C", 0.8333, 0.3333, 0.54], ["C", 0.0, 0.6667, 0.54], ["C", 0.0, 0.1667, 0.54], ["Si", 0.1667, 0.5, 0.4979], ["Si", 0.3333, 0.8333, 0.4979], ["Si", 0.1667, 1.0, 0.4979], ["Si", 0.3333, 0.3333, 0.4979], ["Si", 0.5, 0.6667, 0.4979], ["Si", 0.5, 0.1667, 0.4979], ["Si", 0.6667, 0.5, 0.4979], ["Si", 0.8333, 0.8333, 0.4979], ["Si", 0.6667, 1.0, 0.4979], ["Si", 0.8333, 0.3333, 0.4979], ["Si", 0.0, 0.6667, 0.4979], ["Si", 0.0, 0.1667, 0.4979], ["C", 0.1667, 0.6667, 0.4838], ["C", 0.3333, 0.0, 0.4838], ["C", 0.1667, 0.1667, 0.4838], ["C", 0.3333, 0.5, 0.4838], ["C", 0.5, 0.8333, 0.4838], ["C", 0.5, 0.3333, 0.4838], ["C", 0.6667, 0.6667, 0.4838], ["C", 0.8333, 0.0, 0.4838], ["C", 0.6667, 0.1667, 0.4838], ["C", 0.8333, 0.5, 0.4838], ["C", 0.0, 0.8333, 0.4838], ["C", 0.0, 0.3333, 0.4838], ["Si", 0.1667, 0.6667, 0.4418], ["Si", 0.3333, 0.0, 0.4418], ["Si", 0.1667, 0.1667, 0.4418], ["Si", 0.3333, 0.5, 0.4418], ["Si", 0.5, 0.8333, 0.4418], ["Si", 0.5, 0.3333, 0.4418], ["Si", 0.6667, 0.6667, 0.4418], ["Si", 0.8333, 0.0, 0.4418], ["Si", 0.6667, 0.1667, 0.4418], ["Si", 0.8333, 0.5, 0.4418], ["Si", 0.0, 0.8333, 0.4418], ["Si", 0.0, 0.3333, 0.4418], ["C", 1.0, 0.5, 0.428], ["C", 0.1667, 0.8333, 0.428], ["C", 0.0, 0.0, 0.428], ["C", 0.1667, 0.3333, 0.428], ["C", 0.3333, 0.6667, 0.428], ["C", 0.3333, 0.1667, 0.428], ["C", 0.5, 0.5, 0.428], ["C", 0.6667, 0.8333, 0.428], ["C", 0.5, 1.0, 0.428], ["C", 0.6667, 0.3333, 0.428], ["C", 0.8333, 0.6667, 0.428], ["C", 0.8333, 0.1667, 0.428], ["Si", 1.0, 0.5, 0.3858], ["Si", 0.1667, 0.8333, 0.3858], ["Si", 0.0, 0.0, 0.3858], ["Si", 0.1667, 0.3333, 0.3858], ["Si", 0.3333, 0.6667, 0.3858], ["Si", 0.3333, 0.1667, 0.3858], ["Si", 0.5, 0.5, 0.3858], ["Si", 0.6667, 0.8333, 0.3858], ["Si", 0.5, 1.0, 0.3858], ["Si", 0.6667, 0.3333, 0.3858], ["Si", 0.8333, 0.6667, 0.3858], ["Si", 0.8333, 0.1667, 0.3858], ["C", 0.1667, 0.6667, 0.3718], ["C", 0.3333, 0.0, 0.3718], ["C", 0.1667, 0.1667, 0.3718], ["C", 0.3333, 0.5, 0.3718], ["C", 0.5, 0.8333, 0.3718], ["C", 0.5, 0.3333, 0.3718], ["C", 0.6667, 0.6667, 0.3718], ["C", 0.8333, 0.0, 0.3718], ["C", 0.6667, 0.1667, 0.3718], ["C", 0.8333, 0.5, 0.3718], ["C", 0.0, 0.8333, 0.3718], ["C", 0.0, 0.3333, 0.3718], ["H", 0.1667, 0.6667, 0.3479], ["H", 0.3333, 0.0, 0.3479], ["H", 0.1667, 0.1667, 0.3479], ["H", 0.3333, 0.5, 0.3479], ["H", 0.5, 0.8333, 0.3479], ["H", 0.5, 0.3333, 0.3479], ["H", 0.6667, 0.6667, 0.3479], ["H", 0.8333, 0.0, 0.3479], ["H", 0.6667, 0.1667, 0.3479], ["H", 0.8333, 0.5, 0.3479], ["H", 0.0, 0.8333, 0.3479], ["H", 0.0, 0.3333, 0.3479], ["Si", 0.0014, 0.5022, 0.002], ["Si", 0.1678, 0.8331, 0.0003], ["Si", 0.0007, 0.9988, 0.997], ["Si", 0.1678, 0.3322, 0.9999], ["Si", 0.3315, 0.6655, 0.0038], ["Si", 0.3408, 0.1701, 0.999], ["Si", 0.4991, 0.5031, 0.0005], ["Si", 0.6614, 0.8315, 0.9954], ["Si", 0.4994, 0.9985, 0.0007], ["Si", 0.6735, 0.3366, 0.002], ["Si", 0.8391, 0.6679, 0.998], ["Si", 0.8337, 0.1694, 0.9989], ["C", 0.1656, 0.6672, 0.0155], ["C", 0.334, 0.0002, 0.0139], ["C", 0.1685, 0.1651, 0.0126], ["C", 0.3324, 0.4978, 0.0153], ["C", 0.5013, 0.8339, 0.0142], ["C", 0.505, 0.338, 0.0138], ["C", 0.6706, 0.6693, 0.0119], ["C", 0.8322, 0.9995, 0.0108], ["C", 0.6666, 0.1659, 0.0142], ["C", 0.8366, 0.5039, 0.0149], ["C", 0.0008, 0.8343, 0.013], ["C", 0.0011, 0.3339, 0.0138], ["Si", 0.1661, 0.6668, 0.057], ["Si", 0.3332, 1.0, 0.056], ["Si", 0.1666, 0.1658, 0.0553], ["Si", 0.3331, 0.4989, 0.0567], ["Si", 0.5013, 0.8341, 0.0561], ["Si", 0.5008, 0.3343, 0.056], ["Si", 0.6681, 0.6678, 0.055], ["Si", 0.8328, 0.9994, 0.0545], ["Si", 0.6666, 0.1661, 0.0562], ["Si", 0.8338, 0.5014, 0.0566], ["Si", 0.9997, 0.8337, 0.0555], ["Si", 0.0001, 0.3331, 0.0561], ["C", 0.1667, 0.5, 0.0699], ["C", 0.3333, 0.8333, 0.0699], ["C", 0.1667, 1.0, 0.0699], ["C", 0.3333, 0.3333, 0.0699], ["C", 0.5, 0.6667, 0.0699], ["C", 0.5, 0.1667, 0.0699], ["C", 0.6667, 0.5, 0.0699], ["C", 0.8333, 0.8333, 0.0699], ["C", 0.6667, 1.0, 0.0699], ["C", 0.8333, 0.3333, 0.0699], ["C", 0.0, 0.6667, 0.0699], ["C", 0.0, 0.1667, 0.0699], ["Si", 0.1667, 0.5, 0.1121], ["Si", 0.3333, 0.8333, 0.1121], ["Si", 0.1667, 1.0, 0.1121], ["Si", 0.3333, 0.3333, 0.1121], ["Si", 0.5, 0.6667, 0.1121], ["Si", 0.5, 0.1667, 0.1121], ["Si", 0.6667, 0.5, 0.1121], ["Si", 0.8333, 0.8333, 0.1121], ["Si", 0.6667, 1.0, 0.1121], ["Si", 0.8333, 0.3333, 0.1121], ["Si", 0.0, 0.6667, 0.1121], ["Si", 0.0, 0.1667, 0.1121], ["C", 0.1667, 0.6667, 0.1261], ["C", 0.3333, 0.0, 0.1261], ["C", 0.1667, 0.1667, 0.1261], ["C", 0.3333, 0.5, 0.1261], ["C", 0.5, 0.8333, 0.1261], ["C", 0.5, 0.3333, 0.1261], ["C", 0.6667, 0.6667, 0.1261], ["C", 0.8333, 0.0, 0.1261], ["C", 0.6667, 0.1667, 0.1261], ["C", 0.8333, 0.5, 0.1261], ["C", 0.0, 0.8333, 0.1261], ["C", 0.0, 0.3333, 0.1261], ["Si", 0.1667, 0.6667, 0.1681], ["Si", 0.3333, 0.0, 0.1681], ["Si", 0.1667, 0.1667, 0.1681], ["Si", 0.3333, 0.5, 0.1681], ["Si", 0.5, 0.8333, 0.1681], ["Si", 0.5, 0.3333, 0.1681], ["Si", 0.6667, 0.6667, 0.1681], ["Si", 0.8333, 0.0, 0.1681], ["Si", 0.6667, 0.1667, 0.1681], ["Si", 0.8333, 0.5, 0.1681], ["Si", 0.0, 0.8333, 0.1681], ["Si", 0.0, 0.3333, 0.1681], ["C", 1.0, 0.5, 0.182], ["C", 0.1667, 0.8333, 0.182], ["C", 0.0, 0.0, 0.182], ["C", 0.1667, 0.3333, 0.182], ["C", 0.3333, 0.6667, 0.182], ["C", 0.3333, 0.1667, 0.182], ["C", 0.5, 0.5, 0.182], ["C", 0.6667, 0.8333, 0.182], ["C", 0.5, 1.0, 0.182], ["C", 0.6667, 0.3333, 0.182], ["C", 0.8333, 0.6667, 0.182], ["C", 0.8333, 0.1667, 0.182], ["Si", 1.0, 0.5, 0.2242], ["Si", 0.1667, 0.8333, 0.2242], ["Si", 0.0, 0.0, 0.2242], ["Si", 0.1667, 0.3333, 0.2242], ["Si", 0.3333, 0.6667, 0.2242], ["Si", 0.3333, 0.1667, 0.2242], ["Si", 0.5, 0.5, 0.2242], ["Si", 0.6667, 0.8333, 0.2242], ["Si", 0.5, 1.0, 0.2242], ["Si", 0.6667, 0.3333, 0.2242], ["Si", 0.8333, 0.6667, 0.2242], ["Si", 0.8333, 0.1667, 0.2242], ["C", 0.1667, 0.6667, 0.2382], ["C", 0.3333, 0.0, 0.2382], ["C", 0.1667, 0.1667, 0.2382], ["C", 0.3333, 0.5, 0.2382], ["C", 0.5, 0.8333, 0.2382], ["C", 0.5, 0.3333, 0.2382], ["C", 0.6667, 0.6667, 0.2382], ["C", 0.8333, 0.0, 0.2382], ["C", 0.6667, 0.1667, 0.2382], ["C", 0.8333, 0.5, 0.2382], ["C", 0.0, 0.8333, 0.2382], ["C", 0.0, 0.3333, 0.2382], ["H", 0.1667, 0.6667, 0.262], ["H", 0.3333, 0.0, 0.262], ["H", 0.1667, 0.1667, 0.262], ["H", 0.3333, 0.5, 0.262], ["H", 0.5, 0.8333, 0.262], ["H", 0.5, 0.3333, 0.262], ["H", 0.6667, 0.6667, 0.262], ["H", 0.8333, 0.0, 0.262], ["H", 0.6667, 0.1667, 0.262], ["H", 0.8333, 0.5, 0.262], ["H", 0.0, 0.8333, 0.262], ["H", 0.0, 0.3333, 0.262], ["O", 0.8415, 0.0025, 0.9038], ["O", 0.8098, 0.6878, 0.7494], ["O", 0.0105, 0.5747, 0.7452], ["Y", 0.6369, 0.4686, 0.7324], ["Be", 0.935, 0.8391, 0.8303], ["Y", 0.6882, 0.0648, 0.9207], ["O", 0.9226, 0.4674, 0.806], ["O", 0.6863, 0.6643, 0.6944], ["Y", 0.4436, 0.0719, 0.7551], ["O", 0.9767, 0.4973, 0.6452], ["O", 0.1045, 0.6842, 0.9143], ["O", 0.1983, 0.9062, 0.7636], ["Be", 0.8278, 0.7523, 0.7151], ["Be", 0.4091, 0.3201, 0.7784], ["N", 0.4961, 0.3564, 0.6932], ["O", 0.3276, 0.6567, 0.9678], ["O", 0.3435, 0.9973, 0.7065], ["Y", 0.4747, 0.1808, 0.8761], ["Y", 0.2584, 0.6712, 0.7412], ["N", 0.3708, 0.1838, 0.9617], ["O", 0.5012, 0.8856, 0.8974], ["Y", 0.1939, 0.1663, 0.9334], ["O", 0.4094, 0.3114, 0.9029], ["N", 0.6316, 0.8119, 0.9572], ["Be", 0.5638, 0.4078, 0.6616], ["O", 0.2674, 0.4816, 0.7164], ["O", 0.9909, 0.5053, 0.9644], ["Be", 0.466, 0.649, 0.9512], ["Be", 0.0396, 0.449, 0.7878], ["Be", 0.992, 0.6022, 0.7109], ["O", 0.5426, 0.5276, 0.6449], ["O", 0.021, 0.0282, 0.648], ["O", 0.5252, 0.8018, 0.8088], ["Y", 0.3406, 0.8055, 0.9318], ["O", 0.1647, 0.3288, 0.9632], ["O", 0.833, 0.1966, 0.9627], ["Y", 0.0867, 0.4199, 0.6776], ["Y", 0.1205, 0.9644, 0.7222], ["Be", 0.4699, 0.1244, 0.9497], ["O", 0.8475, 0.1879, 0.6473], ["O", 0.357, 0.9699, 0.8549], ["O", 0.4791, 0.8854, 0.7554], ["Y", 0.6694, 0.3205, 0.8034], ["Y", 0.4077, 0.5612, 0.802], ["Be", 0.027, 0.6752, 0.9483], ["O", 0.4574, 0.7767, 0.7045], ["O", 0.1621, 0.8105, 0.964], ["O", 0.193, 0.1675, 0.6966], ["O", 0.2617, 0.3099, 0.7909], ["Y", 0.8019, 0.8099, 0.9287], ["N", 0.5514, 0.4935, 0.7766], ["O", 0.9807, 0.2398, 0.7076], ["O", 0.1719, 0.0413, 0.8916], ["Y", 0.8798, 0.1208, 0.8028], ["Y", 0.822, 0.0352, 0.6826], ["O", 0.0919, 0.8432, 0.8236], ["O", 0.9737, 0.7461, 0.6985], ["Y", 0.8326, 0.2821, 0.7337], ["O", 0.1455, 0.6382, 0.6967], ["O", 0.7007, 0.346, 0.9655], ["O", 0.0338, 0.0503, 0.7616], ["O", 0.2068, 0.5563, 0.7835], ["Y", 0.5466, 0.1644, 0.6804], ["Y", 0.5815, 0.412, 0.9355], ["O", 0.4936, 0.0008, 0.9632], ["Be", 0.9909, 0.7568, 0.6638], ["Y", 0.1563, 0.2851, 0.7453], ["Y", 0.7003, 0.6075, 0.8541], ["Be", 0.1816, 0.1648, 0.6608], ["O", 0.6528, 0.293, 0.7538], ["O", 0.685, 0.8228, 0.6478], ["O", 0.9853, 0.0128, 0.826], ["O", 0.875, 0.3479, 0.9157], ["O", 0.8813, 0.9201, 0.7168], ["Y", 0.987, 0.6887, 0.7857], ["Y", 0.1306, 0.8411, 0.8725], ["Y", 0.4497, 0.5842, 0.6855], ["O", 0.3286, 0.645, 0.6477], ["O", 0.5488, 0.177, 0.9201], ["O", 0.8624, 0.6669, 0.9603], ["Be", 0.8386, 0.3445, 0.9508], ["O", 0.8454, 0.6879, 0.6451], ["O", 0.7499, 0.9516, 0.7687], ["O", 0.428, 0.1907, 0.7963], ["O", 0.6577, 0.1021, 0.804], ["O", 0.9067, 0.8015, 0.8674], ["O", 0.1503, 0.314, 0.8989], ["O", 0.6692, 0.3837, 0.852], ["O", 0.3217, 0.1648, 0.6458], ["Be", 0.7111, 0.6437, 0.7808], ["O", 0.4753, 0.5548, 0.846], ["O", 0.4877, 0.5144, 0.9637], ["O", 0.6701, 0.1404, 0.8708], ["O", 0.138, 0.8206, 0.6463], ["O", 0.3555, 0.6092, 0.9198], ["Be", 0.871, 0.9556, 0.7505], ["O", 0.1841, 0.3242, 0.647], ["Y", 0.8548, 0.3453, 0.8669], ["Be", 0.829, 0.4347, 0.663], ["Be", 0.3503, 0.2506, 0.7087], ["Y", 0.0089, 0.1021, 0.8718], ["O", 0.0017, 0.9922, 0.9602], ["Be", 0.7134, 0.6959, 0.66], ["Y", 0.3853, 0.4843, 0.8881], ["O", 0.9533, 0.2418, 0.8453], ["O", 0.9801, 0.2993, 0.771], ["Y", 0.3164, 0.8233, 0.6743], ["O", 0.491, 0.9961, 0.646], ["O", 0.3478, 0.2302, 0.7437], ["O", 0.6411, 0.5993, 0.9045], ["Be", 0.5537, 0.9179, 0.7231], ["Be", 0.5945, 0.9085, 0.782], ["N", 0.6622, 0.0769, 0.7096], ["Y", 0.1817, 0.0568, 0.7987], ["Y", 0.5332, 0.932, 0.8483], ["O", 0.8568, 0.442, 0.6972], ["N", 0.6717, 0.3553, 0.6477], ["Y", 0.1182, 0.4525, 0.9307], ["N", 0.8064, 0.7006, 0.8101]]}, "structure_after_r2scan": {"lattice_angstrom": [[9.228, 5.328, 0.0], [-9.228, 5.328, 0.0], [0.0, 0.0, 44.927]], "sites_fractional": [["Si", 0.9945, 0.4984, 0.6091], ["Si", 0.1602, 0.8314, 0.6097], ["Si", 0.0024, 0.0047, 0.6115], ["Si", 0.1707, 0.3305, 0.6103], ["Si", 0.3319, 0.6601, 0.6109], ["Si", 0.3307, 0.1645, 0.61], ["Si", 0.5058, 0.5028, 0.608], ["Si", 0.6693, 0.8329, 0.6109], ["Si", 0.4981, 0.998, 0.6099], ["Si", 0.665, 0.3346, 0.6101], ["Si", 0.8352, 0.6692, 0.6078], ["Si", 0.8353, 0.1703, 0.6114], ["C", 0.1662, 0.6656, 0.5971], ["C", 0.3308, 0.9973, 0.5964], ["C", 0.1665, 0.1658, 0.5953], ["C", 0.3355, 0.4984, 0.5962], ["C", 0.4998, 0.8303, 0.5974], ["C", 0.4982, 0.3322, 0.5957], ["C", 0.6692, 0.6692, 0.5948], ["C", 0.8337, 0.0016, 0.5974], ["C", 0.6666, 0.1667, 0.5968], ["C", 0.8318, 0.5009, 0.595], ["C", 0.9995, 0.8368, 0.5956], ["C", 0.0033, 0.3349, 0.5968], ["Si", 0.1668, 0.6665, 0.5543], ["Si", 0.3325, 0.9994, 0.5542], ["Si", 0.1663, 0.1663, 0.5539], ["Si", 0.3334, 0.4994, 0.5539], ["Si", 0.5001, 0.8326, 0.5545], ["Si", 0.4994, 0.3327, 0.5538], ["Si", 0.6673, 0.6675, 0.5533], ["Si", 0.8334, 0.0003, 0.5547], ["Si", 0.6667, 0.1666, 0.5544], ["Si", 0.8328, 0.4999, 0.5535], ["Si", 0.0001, 0.8346, 0.5537], ["Si", 0.0006, 0.3332, 0.5543], ["C", 0.1667, 0.5, 0.54], ["C", 0.3333, 0.8333, 0.54], ["C", 0.1667, 1.0, 0.54], ["C", 0.3333, 0.3333, 0.54], ["C", 0.5, 0.6667, 0.54], ["C", 0.5, 0.1667, 0.54], ["C", 0.6667, 0.5, 0.54], ["C", 0.8333, 0.8333, 0.54], ["C", 0.6667, 1.0, 0.54], ["C", 0.8333, 0.3333, 0.54], ["C", 0.0, 0.6667, 0.54], ["C", 0.0, 0.1667, 0.54], ["Si", 0.1667, 0.5, 0.4979], ["Si", 0.3333, 0.8333, 0.4979], ["Si", 0.1667, 1.0, 0.4979], ["Si", 0.3333, 0.3333, 0.4979], ["Si", 0.5, 0.6667, 0.4979], ["Si", 0.5, 0.1667, 0.4979], ["Si", 0.6667, 0.5, 0.4979], ["Si", 0.8333, 0.8333, 0.4979], ["Si", 0.6667, 1.0, 0.4979], ["Si", 0.8333, 0.3333, 0.4979], ["Si", 0.0, 0.6667, 0.4979], ["Si", 0.0, 0.1667, 0.4979], ["C", 0.1667, 0.6667, 0.4838], ["C", 0.3333, 0.0, 0.4838], ["C", 0.1667, 0.1667, 0.4838], ["C", 0.3333, 0.5, 0.4838], ["C", 0.5, 0.8333, 0.4838], ["C", 0.5, 0.3333, 0.4838], ["C", 0.6667, 0.6667, 0.4838], ["C", 0.8333, 0.0, 0.4838], ["C", 0.6667, 0.1667, 0.4838], ["C", 0.8333, 0.5, 0.4838], ["C", 0.0, 0.8333, 0.4838], ["C", 0.0, 0.3333, 0.4838], ["Si", 0.1667, 0.6667, 0.4418], ["Si", 0.3333, 0.0, 0.4418], ["Si", 0.1667, 0.1667, 0.4418], ["Si", 0.3333, 0.5, 0.4418], ["Si", 0.5, 0.8333, 0.4418], ["Si", 0.5, 0.3333, 0.4418], ["Si", 0.6667, 0.6667, 0.4418], ["Si", 0.8333, 0.0, 0.4418], ["Si", 0.6667, 0.1667, 0.4418], ["Si", 0.8333, 0.5, 0.4418], ["Si", 0.0, 0.8333, 0.4418], ["Si", 0.0, 0.3333, 0.4418], ["C", 1.0, 0.5, 0.428], ["C", 0.1667, 0.8333, 0.428], ["C", 0.0, 0.0, 0.428], ["C", 0.1667, 0.3333, 0.428], ["C", 0.3333, 0.6667, 0.428], ["C", 0.3333, 0.1667, 0.428], ["C", 0.5, 0.5, 0.428], ["C", 0.6667, 0.8333, 0.428], ["C", 0.5, 1.0, 0.428], ["C", 0.6667, 0.3333, 0.428], ["C", 0.8333, 0.6667, 0.428], ["C", 0.8333, 0.1667, 0.428], ["Si", 1.0, 0.5, 0.3858], ["Si", 0.1667, 0.8333, 0.3858], ["Si", 0.0, 0.0, 0.3858], ["Si", 0.1667, 0.3333, 0.3858], ["Si", 0.3333, 0.6667, 0.3858], ["Si", 0.3333, 0.1667, 0.3858], ["Si", 0.5, 0.5, 0.3858], ["Si", 0.6667, 0.8333, 0.3858], ["Si", 0.5, 1.0, 0.3858], ["Si", 0.6667, 0.3333, 0.3858], ["Si", 0.8333, 0.6667, 0.3858], ["Si", 0.8333, 0.1667, 0.3858], ["C", 0.1667, 0.6667, 0.3718], ["C", 0.3333, 0.0, 0.3718], ["C", 0.1667, 0.1667, 0.3718], ["C", 0.3333, 0.5, 0.3718], ["C", 0.5, 0.8333, 0.3718], ["C", 0.5, 0.3333, 0.3718], ["C", 0.6667, 0.6667, 0.3718], ["C", 0.8333, 0.0, 0.3718], ["C", 0.6667, 0.1667, 0.3718], ["C", 0.8333, 0.5, 0.3718], ["C", 0.0, 0.8333, 0.3718], ["C", 0.0, 0.3333, 0.3718], ["H", 0.1667, 0.6667, 0.3479], ["H", 0.3333, 0.0, 0.3479], ["H", 0.1667, 0.1667, 0.3479], ["H", 0.3333, 0.5, 0.3479], ["H", 0.5, 0.8333, 0.3479], ["H", 0.5, 0.3333, 0.3479], ["H", 0.6667, 0.6667, 0.3479], ["H", 0.8333, 0.0, 0.3479], ["H", 0.6667, 0.1667, 0.3479], ["H", 0.8333, 0.5, 0.3479], ["H", 0.0, 0.8333, 0.3479], ["H", 0.0, 0.3333, 0.3479], ["Si", 0.9994, 0.5006, 0.002], ["Si", 0.1657, 0.8315, 0.0005], ["Si", 0.9983, 0.9974, 0.9973], ["Si", 0.1658, 0.3313, 1.0], ["Si", 0.3297, 0.6644, 0.0038], ["Si", 0.3383, 0.1686, 0.9992], ["Si", 0.4973, 0.502, 0.0007], ["Si", 0.6591, 0.8299, 0.9955], ["Si", 0.4972, 0.9971, 0.0008], ["Si", 0.6714, 0.3352, 0.0019], ["Si", 0.8375, 0.6666, 0.9982], ["Si", 0.8318, 0.1686, 0.9988], ["C", 0.1641, 0.6658, 0.0155], ["C", 0.3321, 0.9988, 0.014], ["C", 0.1664, 0.1644, 0.0127], ["C", 0.3308, 0.4971, 0.0153], ["C", 0.4994, 0.8328, 0.0143], ["C", 0.5031, 0.337, 0.0138], ["C", 0.669, 0.6681, 0.0121], ["C", 0.8305, 0.9989, 0.0109], ["C", 0.6648, 0.1647, 0.0142], ["C", 0.8349, 0.5024, 0.015], ["C", 0.9995, 0.8335, 0.0132], ["C", 0.9995, 0.3329, 0.0138], ["Si", 0.1658, 0.6664, 0.0569], ["Si", 0.3326, 0.9996, 0.0559], ["Si", 0.1663, 0.1657, 0.0553], ["Si", 0.3327, 0.4987, 0.0566], ["Si", 0.5009, 0.8338, 0.0561], ["Si", 0.5006, 0.3343, 0.056], ["Si", 0.6679, 0.6675, 0.055], ["Si", 0.8323, 0.9993, 0.0545], ["Si", 0.6662, 0.1658, 0.0561], ["Si", 0.8335, 0.5011, 0.0565], ["Si", 0.9995, 0.8335, 0.0555], ["Si", 0.9998, 0.3329, 0.056], ["C", 0.1667, 0.5, 0.0699], ["C", 0.3333, 0.8333, 0.0699], ["C", 0.1667, 1.0, 0.0699], ["C", 0.3333, 0.3333, 0.0699], ["C", 0.5, 0.6667, 0.0699], ["C", 0.5, 0.1667, 0.0699], ["C", 0.6667, 0.5, 0.0699], ["C", 0.8333, 0.8333, 0.0699], ["C", 0.6667, 1.0, 0.0699], ["C", 0.8333, 0.3333, 0.0699], ["C", 0.0, 0.6667, 0.0699], ["C", 0.0, 0.1667, 0.0699], ["Si", 0.1667, 0.5, 0.1121], ["Si", 0.3333, 0.8333, 0.1121], ["Si", 0.1667, 1.0, 0.1121], ["Si", 0.3333, 0.3333, 0.1121], ["Si", 0.5, 0.6667, 0.1121], ["Si", 0.5, 0.1667, 0.1121], ["Si", 0.6667, 0.5, 0.1121], ["Si", 0.8333, 0.8333, 0.1121], ["Si", 0.6667, 1.0, 0.1121], ["Si", 0.8333, 0.3333, 0.1121], ["Si", 0.0, 0.6667, 0.1121], ["Si", 0.0, 0.1667, 0.1121], ["C", 0.1667, 0.6667, 0.1261], ["C", 0.3333, 0.0, 0.1261], ["C", 0.1667, 0.1667, 0.1261], ["C", 0.3333, 0.5, 0.1261], ["C", 0.5, 0.8333, 0.1261], ["C", 0.5, 0.3333, 0.1261], ["C", 0.6667, 0.6667, 0.1261], ["C", 0.8333, 0.0, 0.1261], ["C", 0.6667, 0.1667, 0.1261], ["C", 0.8333, 0.5, 0.1261], ["C", 0.0, 0.8333, 0.1261], ["C", 0.0, 0.3333, 0.1261], ["Si", 0.1667, 0.6667, 0.1681], ["Si", 0.3333, 0.0, 0.1681], ["Si", 0.1667, 0.1667, 0.1681], ["Si", 0.3333, 0.5, 0.1681], ["Si", 0.5, 0.8333, 0.1681], ["Si", 0.5, 0.3333, 0.1681], ["Si", 0.6667, 0.6667, 0.1681], ["Si", 0.8333, 0.0, 0.1681], ["Si", 0.6667, 0.1667, 0.1681], ["Si", 0.8333, 0.5, 0.1681], ["Si", 0.0, 0.8333, 0.1681], ["Si", 0.0, 0.3333, 0.1681], ["C", 1.0, 0.5, 0.182], ["C", 0.1667, 0.8333, 0.182], ["C", 0.0, 0.0, 0.182], ["C", 0.1667, 0.3333, 0.182], ["C", 0.3333, 0.6667, 0.182], ["C", 0.3333, 0.1667, 0.182], ["C", 0.5, 0.5, 0.182], ["C", 0.6667, 0.8333, 0.182], ["C", 0.5, 1.0, 0.182], ["C", 0.6667, 0.3333, 0.182], ["C", 0.8333, 0.6667, 0.182], ["C", 0.8333, 0.1667, 0.182], ["Si", 1.0, 0.5, 0.2242], ["Si", 0.1667, 0.8333, 0.2242], ["Si", 0.0, 0.0, 0.2242], ["Si", 0.1667, 0.3333, 0.2242], ["Si", 0.3333, 0.6667, 0.2242], ["Si", 0.3333, 0.1667, 0.2242], ["Si", 0.5, 0.5, 0.2242], ["Si", 0.6667, 0.8333, 0.2242], ["Si", 0.5, 1.0, 0.2242], ["Si", 0.6667, 0.3333, 0.2242], ["Si", 0.8333, 0.6667, 0.2242], ["Si", 0.8333, 0.1667, 0.2242], ["C", 0.1667, 0.6667, 0.2382], ["C", 0.3333, 0.0, 0.2382], ["C", 0.1667, 0.1667, 0.2382], ["C", 0.3333, 0.5, 0.2382], ["C", 0.5, 0.8333, 0.2382], ["C", 0.5, 0.3333, 0.2382], ["C", 0.6667, 0.6667, 0.2382], ["C", 0.8333, 0.0, 0.2382], ["C", 0.6667, 0.1667, 0.2382], ["C", 0.8333, 0.5, 0.2382], ["C", 0.0, 0.8333, 0.2382], ["C", 0.0, 0.3333, 0.2382], ["H", 0.1667, 0.6667, 0.262], ["H", 0.3333, 0.0, 0.262], ["H", 0.1667, 0.1667, 0.262], ["H", 0.3333, 0.5, 0.262], ["H", 0.5, 0.8333, 0.262], ["H", 0.5, 0.3333, 0.262], ["H", 0.6667, 0.6667, 0.262], ["H", 0.8333, 0.0, 0.262], ["H", 0.6667, 0.1667, 0.262], ["H", 0.8333, 0.5, 0.262], ["H", 0.0, 0.8333, 0.262], ["H", 0.0, 0.3333, 0.262], ["O", 0.8349, 0.9962, 0.904], ["O", 0.802, 0.6855, 0.7494], ["O", 0.9982, 0.5645, 0.745], ["Y", 0.6354, 0.4649, 0.7317], ["Be", 0.9272, 0.8283, 0.8306], ["Y", 0.682, 0.0599, 0.9208], ["O", 0.9133, 0.4593, 0.8061], ["O", 0.6771, 0.6562, 0.6943], ["Y", 0.4335, 0.0622, 0.7544], ["O", 0.9685, 0.4904, 0.6455], ["O", 0.1, 0.6799, 0.9145], ["O", 0.1885, 0.8969, 0.7635], ["Be", 0.8187, 0.746, 0.7145], ["Be", 0.3968, 0.3078, 0.7772], ["N", 0.4868, 0.352, 0.6936], ["O", 0.3256, 0.6549, 0.9678], ["O", 0.3328, 0.986, 0.7064], ["Y", 0.4684, 0.1751, 0.8768], ["Y", 0.2454, 0.6585, 0.7409], ["N", 0.3664, 0.1812, 0.9618], ["O", 0.4903, 0.8819, 0.897], ["Y", 0.1877, 0.162, 0.9339], ["O", 0.4005, 0.3042, 0.9033], ["N", 0.6283, 0.8087, 0.9574], ["Be", 0.5534, 0.3996, 0.6615], ["O", 0.2535, 0.4697, 0.7162], ["O", 0.9881, 0.5033, 0.9644], ["Be", 0.4626, 0.6456, 0.9512], ["Be", 0.0276, 0.4385, 0.7875], ["Be", 0.9816, 0.5937, 0.7106], ["O", 0.5393, 0.5244, 0.645], ["O", 0.0188, 0.0234, 0.648], ["O", 0.5135, 0.7896, 0.809], ["Y", 0.3351, 0.8016, 0.9322], ["O", 0.1617, 0.3271, 0.9633], ["O", 0.8299, 0.1954, 0.9626], ["Y", 0.0753, 0.4073, 0.6771], ["Y", 0.1113, 0.9564, 0.7221], ["Be", 0.4645, 0.1202, 0.9501], ["O", 0.845, 0.1831, 0.6477], ["O", 0.3484, 0.9681, 0.8543], ["O", 0.4669, 0.872, 0.7555], ["Y", 0.6582, 0.3174, 0.8034], ["Y", 0.3937, 0.5449, 0.8023], ["Be", 0.0234, 0.6717, 0.9486], ["O", 0.4473, 0.7647, 0.7049], ["O", 0.1588, 0.8078, 0.9642], ["O", 0.1844, 0.1604, 0.6967], ["O", 0.2511, 0.2985, 0.7904], ["Y", 0.7972, 0.805, 0.9293], ["N", 0.5408, 0.4846, 0.7757], ["O", 0.9679, 0.23, 0.7075], ["O", 0.1638, 0.0336, 0.8921], ["Y", 0.8689, 0.1099, 0.8031], ["Y", 0.8083, 0.0246, 0.6823], ["O", 0.0825, 0.8322, 0.8238], ["O", 0.965, 0.7391, 0.6984], ["Y", 0.8219, 0.2743, 0.7334], ["O", 0.1343, 0.6273, 0.6966], ["O", 0.6969, 0.3441, 0.9654], ["O", 0.0213, 0.0378, 0.7618], ["O", 0.1949, 0.5464, 0.7837], ["Y", 0.5339, 0.1563, 0.6799], ["Y", 0.5742, 0.4062, 0.9357], ["O", 0.4891, 0.9974, 0.9634], ["Be", 0.9843, 0.7526, 0.6637], ["Y", 0.1427, 0.2723, 0.7449], ["Y", 0.6928, 0.599, 0.8547], ["Be", 0.177, 0.1594, 0.6608], ["O", 0.6428, 0.2847, 0.7539], ["O", 0.6798, 0.8179, 0.6478], ["O", 0.9757, 0.0013, 0.8262], ["O", 0.8688, 0.3454, 0.9153], ["O", 0.8713, 0.913, 0.7166], ["Y", 0.9786, 0.68, 0.786], ["Y", 0.1234, 0.8344, 0.873], ["Y", 0.4382, 0.5715, 0.6856], ["O", 0.3235, 0.6391, 0.6477], ["O", 0.5426, 0.1729, 0.9206], ["O", 0.8601, 0.6656, 0.9606], ["Be", 0.8335, 0.3415, 0.9505], ["O", 0.8388, 0.6821, 0.6453], ["O", 0.7367, 0.9359, 0.7691], ["O", 0.4178, 0.1807, 0.7955], ["O", 0.6612, 0.1123, 0.8092], ["O", 0.9, 0.7931, 0.8676], ["O", 0.1423, 0.307, 0.8991], ["O", 0.6605, 0.3756, 0.8526], ["O", 0.3202, 0.1623, 0.6462], ["Be", 0.7008, 0.6349, 0.7808], ["O", 0.4663, 0.5388, 0.8457], ["O", 0.485, 0.5117, 0.9639], ["O", 0.6627, 0.1322, 0.8727], ["O", 0.1327, 0.8153, 0.6465], ["O", 0.3509, 0.6039, 0.9198], ["Be", 0.8587, 0.9386, 0.7508], ["O", 0.1817, 0.3204, 0.6473], ["Y", 0.8459, 0.3336, 0.866], ["Be", 0.82, 0.43, 0.6631], ["Be", 0.3406, 0.2435, 0.709], ["Y", 0.0016, 0.093, 0.8721], ["O", 0.9973, 0.9896, 0.9606], ["Be", 0.7014, 0.6846, 0.6594], ["Y", 0.3774, 0.4769, 0.8882], ["O", 0.9494, 0.2328, 0.8452], ["O", 0.9678, 0.2886, 0.7709], ["Y", 0.3085, 0.8125, 0.6741], ["O", 0.4849, 0.9886, 0.6463], ["O", 0.3332, 0.2154, 0.7436], ["O", 0.6334, 0.5935, 0.9046], ["Be", 0.5409, 0.9066, 0.7231], ["Be", 0.5778, 0.8755, 0.78], ["N", 0.6474, 0.0672, 0.7099], ["Y", 0.1731, 0.0459, 0.7986], ["Y", 0.5254, 0.931, 0.8476], ["O", 0.8426, 0.436, 0.6975], ["N", 0.6626, 0.3482, 0.6479], ["Y", 0.1119, 0.4475, 0.9307], ["N", 0.7965, 0.6887, 0.8103]]}, "definitions": "The barrier for holes is the channel's valence edge less the insulator's, and that for electrons is the insulator's conduction edge less the channel's. By our own rule, the glass's valence edge passes over one filled level for every 20 anions, which in oxides usually puts it 0.2 to 0.7 eV under the highest, and with nitrogen can put it further. Its conduction edge passes over up to as many empty levels that are spread over fewer than ten atoms.", "run_times": ["r²SCAN and HSE06 on the channel's crystal (8 atoms): 8 s on 16 vCPUs (Intel Xeon).", "melt, quench and vibrations of the glass with PET-MAD, 6 runs (112 atoms): 2,120 to 2,527 s each on 4 vCPUs (AMD EPYC).", "r²SCAN relaxation of the glass in the DFT code, 6 runs (112 atoms): 269 to 665 s each on 16 vCPUs (Intel Xeon).", "levels of the glass in the DFT code, once with HSE06 and twice with dielectric-dependent PBE0, 6 runs (112 atoms): 243 to 644 s each on 16 vCPUs (Intel Xeon).", "melt and quench of the insulator on the channel with PET-MAD, 10 runs (287 atoms): 723 to 2,411 s each on 16 vCPUs (AMD EPYC, Intel Xeon).", "r²SCAN relaxation of the stack in the DFT code, 10 runs (383 atoms): 186 to 291 s each on 16 vCPUs (Intel Xeon)."]}